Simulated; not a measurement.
{"formula": "Rb2BeBr4", "space_group": "P2_1/m", "property": "Bader charges", "method": {"name": "r²SCAN+rVV10, with Bader's analysis of the density", "program": "our DFT code", "known_error": "In our tests on over 100 crystals, our DFT code's and VASP's mean charges of an element differed by 0.01 e in the median, and by about 0.3 e at most, in perchlorates, where our DFT code's match a calculation with all the electrons."}, "notes": ["A Bader charge is not an oxidation state: in a salt it's usually smaller, and in an alloy it also counts how the atoms share the space.", "Our own script averages the atoms' charges, and gives any maximum of the density on a bond between two like atoms of a non-metal or metalloid to those atoms.", "The remaining notes are on the crystal's structure and ground state.", "The gap of a halide in r²SCAN+rVV10 is typically 25 to 35% too narrow, by our tests."], "values": {"mean_charges_e": {"Rb": 0.85, "Be": 1.69, "Br": -0.85}, "mean_basin_volumes_Å3": {"Rb": 28.4, "Be": 2.1, "Br": 40.9}}, "structure": {"cell": {"a": 6.85, "b": 7.206, "c": 9.589, "beta": 109.88}, "sites": [["Rb", "2e", 0.1634, 0.25, 0.4001], ["Rb", "2e", 0.3027, 0.25, 0.9692], ["Be", "2e", 0.6743, 0.25, 0.7731], ["Br", "2e", 0.834, 0.25, 0.0195], ["Br", "2e", 0.8981, 0.25, 0.6553], ["Br", "4f", 0.4769, 0.0049, 0.7137]], "relaxed_in": "r²SCAN+rVV10", "starting_structure": "a calculated one from the Alexandria database"}, "ground_state": {"method": "r²SCAN+rVV10", "program": "our DFT code", "energy_above_hull_meV_per_atom": 0, "magnetic_order": "none"}, "run_times": {"this_property": ["Our DFT code, r²SCAN+rVV10 single point with Bader charges (14 atoms, 90 k-points): 7 s on 16 vCPUs (AMD EPYC)."]}}